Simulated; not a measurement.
{"material": "In(101) on AlF₃(11−20) (rhombohedral trifluoride structure)", "family": "metal films on oxides and halides", "design": {"metal": "In(101)", "substrate": "AlF3(11-20)"}, "interface": "In(101) on AlF₃(11−20) (rhombohedral trifluoride structure)", "metal_structure": "body-centred tetragonal", "model": "A clean film on a clean face, at 0 K. It is strained to a common cell with at least six of its atoms to a layer, and never to a smaller one or a multiple of that, even where the two lattices match, so it usually meets the face at many different sites. The work of adhesion is the work to part them, or twice the metal's surface energy if that is less. The contact angle follows from it by the Young–Dupré equation.", "method": "r²SCAN+rVV10 with PAW at 450 eV, in the DFT code. The learned potential PET-MAD searched for the face's reconstruction and the film's placing, and DFT relaxed the lowest that it found, with the ceramic's lower half held and the film's outer layers rigid. There is no dipole correction. Each material's crystal and surface energy, and an insulator's band edges, were calculated once beforehand, and aren't among this design's timed runs.", "check_against_measurements": {"summary": "The work of adhesion was compared with published wetting, mostly read at second hand (Harding 1970, Ogino 1973, Li 1992, Gladkikh 2015, and others). Nearly all is of liquid drops, whose works were divided by 0.78, the median ratio of the liquids' measured tensions to the calculated surface energies. On 46 pairs, changes were 0.73 J/m² off, against 0.84 for predicting none, but changes of substrate alone were no better than predicting none, and Fe, Co and Ni on silica came out about 1 J/m² too low. So the least change is supported only for a change of metal. A single contact angle, fitted to all pairs, does better, at 0.60. Pairs that reacted in the laboratory were left out, though some are allowed here, such as Ti on MgO. The angle was not scored, and the height and the barrier are unchecked. Three pairs that were found later, on Y₂O₃ and BaTiO₃, were missed by 0.4 to 0.6 J/m², and leave those figures nearly as they are. Only 16 of the listed crystals were compared, so the rest are unchecked, as are films of Sb, Bi and compounds.", "properties": {"work of adhesion": {"bar": "missed, with an error in a change of 0.73 J/m² where at most 0.45 was allowed, and 73% of signs right where 80% were needed", "least_change_taken_as_resolved": "0.8 J/m²"}}, "failed": {"a work of adhesion's change between two substrates": "an error in a change of 0.68 J/m², against a bar of 0.45 and 0.60 for predicting no change"}}, "warnings": ["A barrier below about 1 eV may be no barrier at all, since r²SCAN's Fermi level stops near its own conduction edge, which lies up to 0.8 eV below HSE06's."], "work_of_adhesion_J_per_m2": 0.19, "work_to_part_J_per_m2": 0.19, "work_to_part_before_sides_relax_J_per_m2": 0.2, "work_to_part_by_PET_MAD_J_per_m2": 0.25, "given_back_as_sides_relax_J_per_m2": {"film": 0.0, "ceramic": 0.0}, "contact_angle_degrees": 129, "metal_surface_energy_J_per_m2": 0.52, "ceramic_surface_energy_mean_of_both_faces_J_per_m2": 1.27, "first_layer_above_highest_ceramic_atom_angstrom": 2.96, "first_layer_to_nearest_ceramic_atom": {"In–F": {"least_angstrom": 3.07, "mean_angstrom": 3.45, "film_atoms": 11, "film_atoms_near_the_least": 5, "near_means_within_angstrom": 0.35}, "In–Al": {"least_angstrom": 4.33, "mean_angstrom": 4.66, "film_atoms": 11, "film_atoms_near_the_least": 7, "near_means_within_angstrom": 0.35}}, "in_the_top_angstrom_of_a_cell_of_the_bare_face": "3 F", "area_angstrom2": 103.9, "film_principal_strains": [0.0168, -0.0222], "angle_as_laid_between_film_shortest_in_plane_bond_and_face_shortest_repeat_degrees": 11.1, "k_mesh": [3, 2, 1], "electron_barrier_with_HSE06_edges_eV": 0.88, "ceramic_HSE06_gap_on_its_mesh_eV": 10.71, "barrier_range_over_the_middle_atoms_eV": 0.23, "barrier_definition": "The bulk's HSE06 conduction edge, lined up on the electrostatic potential at the slab's middle atoms, less the slab's r²SCAN+rVV10 Fermi level. The range is the span of those atoms' line-ups. That span is between single sites of a thin, relaxed slab, and isn't the mean's error. In 173 test designs the innermost atoms alone moved the mean by at most about 0.25 eV.", "bulk_HSE06_and_r2SCAN_edges_seconds_on_16_CPUs": 45, "crystals": ["AlF₃ is indexed in R-3c, with a = 4.802 Å, c = 12.491 Å, as DFT relaxed it. It started from the Crystallography Open Database's entry 1000467, which PET-MAD relaxed first."], "structure_relaxed_by_PET_MAD": {"cell_angstrom": [[-7.217, -4.994, 0.0], [6.366, -9.988, 0.0], [0.0, 0.0, 31.916]], "elements": ["F", "F", "F", "F", "F", "F", "F", "F", "F", "Al", "Al", "Al", "Al", "Al", "Al", "F", "F", "F", "F", "F", "F", "F", "F", "F", "F", "F", "F", "F", "F", "F", "F", "F", "F", "Al", "Al", "Al", "Al", "Al", "Al", "F", "F", "F", "F", "F", "F", "F", "F", "F", "F", "F", "F", "F", "F", "F", "F", "F", "F", "Al", "Al", "Al", "Al", "Al", "Al", "F", "F", "F", "F", "F", "F", "F", "F", "F", "F", "F", "F", "F", "F", "F", "F", "F", "F", "Al", "Al", "Al", "Al", "Al", "Al", "F", "F", "F", "F", "F", "F", "F", "F", "F", "In", "In", "In", "In", "In", "In", "In", "In", "In", "In", "In", "In", "In", "In", "In", "In", "In", "In", "In", "In", "In", "In", "In", "In", "In", "In", "In", "In", "In", "In", "In", "In", "In", "In", "In", "In", "In", "In", "In", "In", "In", "In", "In", "In"], "positions_angstrom": [[-4.504, -9.116, 5.5], [-4.22, -4.122, 5.5], [2.43, -9.116, 5.5], [0.468, -0.872, 5.5], [-0.1, -10.86, 5.5], [0.184, -5.866, 5.5], [-2.302, -9.988, 6.392], [-2.018, -4.994, 6.392], [4.632, -9.988, 6.392], [-0.555, -10.045, 6.85], [-0.271, -5.051, 6.85], [0.013, -0.057, 6.85], [-4.048, -9.931, 6.85], [-3.765, -4.937, 6.85], [2.885, -9.931, 6.85], [1.449, -4.995, 7.476], [-5.485, -4.995, 7.476], [1.165, -9.989, 7.476], [-0.776, -8.458, 7.646], [-0.492, -3.464, 7.646], [-1.059, -13.452, 7.646], [-3.543, -6.525, 7.646], [3.107, -11.519, 7.646], [3.391, -6.525, 7.646], [-0.717, -6.025, 8.249], [-0.434, -1.031, 8.249], [-1.001, -11.019, 8.249], [-3.602, -8.957, 8.248], [-3.318, -3.963, 8.248], [3.332, -8.957, 8.248], [1.591, -2.497, 8.707], [1.024, -12.485, 8.707], [1.307, -7.491, 8.707], [-3.899, -7.464, 9.167], [2.751, -12.458, 9.167], [3.034, -7.464, 9.167], [-0.419, -7.519, 9.167], [-0.136, -2.525, 9.167], [-0.703, -12.513, 9.167], [-2.159, -7.491, 9.636], [-1.876, -2.497, 9.636], [4.774, -7.491, 9.636], [0.124, -3.998, 10.129], [-0.444, -13.987, 10.129], [-0.16, -8.992, 10.129], [-4.158, -5.99, 10.129], [2.492, -10.984, 10.129], [2.776, -5.99, 10.129], [-4.279, -8.443, 10.675], [-3.997, -3.444, 10.676], [2.659, -8.442, 10.678], [0.244, -1.55, 10.675], [-0.325, -11.534, 10.674], [-0.045, -6.54, 10.677], [-2.299, -9.984, 11.141], [-2.014, -4.98, 11.129], [4.632, -9.999, 11.128], [-0.556, -10.015, 11.555], [-0.274, -5.017, 11.552], [0.01, -0.027, 11.545], [-4.045, -9.961, 11.554], [-3.759, -4.967, 11.544], [2.891, -9.965, 11.552], [1.449, -4.998, 12.052], [-5.483, -4.996, 12.048], [1.168, -9.987, 12.052], [-0.848, -8.524, 12.528], [-0.558, -3.526, 12.528], [-1.15, -13.508, 12.489], [-3.445, -6.467, 12.491], [3.181, -11.454, 12.529], [3.473, -6.458, 12.523], [-0.639, -5.922, 13.14], [-0.351, -0.917, 13.136], [-0.91, -10.928, 13.143], [-3.69, -9.047, 13.139], [-3.397, -4.075, 13.132], [3.256, -9.056, 13.136], [-5.621, -7.49, 13.3], [1.026, -12.483, 13.297], [1.311, -7.491, 13.31], [-3.894, -7.44, 13.864], [2.752, -12.479, 13.88], [3.042, -7.466, 13.881], [-0.417, -7.51, 13.882], [-0.13, -2.502, 13.879], [-0.699, -12.536, 13.861], [-2.163, -7.505, 14.375], [-1.872, -2.501, 14.366], [-2.432, -12.485, 14.373], [-4.318, -6.656, 15.28], [2.3, -11.904, 15.379], [2.609, -6.821, 15.358], [0.324, -3.073, 15.38], [-0.272, -13.31, 15.281], [0.024, -8.116, 15.374], [1.305, -7.574, 18.136], [-2.666, -11.658, 18.333], [0.56, -10.699, 18.381], [-3.428, -14.822, 18.387], [-0.244, -13.866, 18.123], [2.93, -13.014, 18.268], [-1.092, -17.113, 18.266], [2.045, -16.221, 18.12], [5.241, -15.314, 18.373], [1.256, -19.42, 18.352], [-1.93, -8.49, 18.364], [-4.498, -11.301, 21.062], [-1.296, -10.364, 21.092], [1.928, -9.438, 21.087], [-2.046, -13.55, 21.072], [1.114, -12.643, 21.051], [4.303, -11.749, 21.076], [0.285, -15.805, 21.029], [3.45, -14.931, 21.056], [-0.534, -18.985, 21.072], [2.659, -18.072, 21.079], [-0.462, -7.189, 21.066], [-6.219, -10.827, 23.717], [-3.016, -9.919, 23.717], [0.187, -9.011, 23.717], [-3.827, -13.097, 23.717], [-0.624, -12.189, 23.717], [2.58, -11.281, 23.717], [-1.434, -15.367, 23.717], [1.769, -14.459, 23.717], [4.972, -13.551, 23.717], [0.958, -17.637, 23.717], [4.161, -16.729, 23.717], [1.706, -7.693, 26.416], [-2.308, -11.779, 26.416], [0.896, -10.871, 26.416], [-3.119, -14.957, 26.416], [0.085, -14.049, 26.416], [3.288, -13.141, 26.416], [-0.726, -17.227, 26.416], [2.477, -16.319, 26.416], [5.68, -15.411, 26.416], [-4.7, -9.509, 26.416], [-1.497, -8.601, 26.416]]}, "structure_relaxed_by_DFT": {"cell_angstrom": [[-7.217, -4.994, 0.0], [6.366, -9.988, 0.0], [0.0, 0.0, 31.916]], "elements": ["F", "F", "F", "F", "F", "F", "F", "F", "F", "Al", "Al", "Al", "Al", "Al", "Al", "F", "F", "F", "F", "F", "F", "F", "F", "F", "F", "F", "F", "F", "F", "F", "F", "F", "F", "Al", "Al", "Al", "Al", "Al", "Al", "F", "F", "F", "F", "F", "F", "F", "F", "F", "F", "F", "F", "F", "F", "F", "F", "F", "F", "Al", "Al", "Al", "Al", "Al", "Al", "F", "F", "F", "F", "F", "F", "F", "F", "F", "F", "F", "F", "F", "F", "F", "F", "F", "F", "Al", "Al", "Al", "Al", "Al", "Al", "F", "F", "F", "F", "F", "F", "F", "F", "F", "In", "In", "In", "In", "In", "In", "In", "In", "In", "In", "In", "In", "In", "In", "In", "In", "In", "In", "In", "In", "In", "In", "In", "In", "In", "In", "In", "In", "In", "In", "In", "In", "In", "In", "In", "In", "In", "In", "In", "In", "In", "In", "In", "In"], "positions_angstrom": [[-4.504, -9.116, 5.5], [-4.22, -4.122, 5.5], [2.43, -9.116, 5.5], [0.468, -0.872, 5.5], [-0.1, -10.86, 5.5], [0.184, -5.866, 5.5], [-2.302, -9.988, 6.392], [-2.018, -4.994, 6.392], [4.632, -9.988, 6.392], [-0.555, -10.045, 6.85], [-0.271, -5.051, 6.85], [0.013, -0.057, 6.85], [-4.048, -9.931, 6.85], [-3.765, -4.937, 6.85], [2.885, -9.931, 6.85], [1.449, -4.995, 7.476], [-5.485, -4.995, 7.476], [1.165, -9.989, 7.476], [-0.776, -8.458, 7.646], [-0.492, -3.464, 7.646], [-1.059, -13.452, 7.646], [-3.543, -6.525, 7.646], [3.107, -11.519, 7.646], [3.391, -6.525, 7.646], [-0.717, -6.025, 8.249], [-0.434, -1.031, 8.249], [-1.001, -11.019, 8.249], [-3.602, -8.957, 8.248], [-3.318, -3.963, 8.248], [3.332, -8.957, 8.248], [1.591, -2.497, 8.707], [1.024, -12.485, 8.707], [1.307, -7.491, 8.707], [-3.899, -7.464, 9.167], [2.751, -12.458, 9.167], [3.034, -7.464, 9.167], [-0.419, -7.519, 9.167], [-0.136, -2.525, 9.167], [-0.703, -12.513, 9.167], [-2.159, -7.491, 9.636], [-1.876, -2.497, 9.636], [4.774, -7.491, 9.636], [0.124, -3.998, 10.129], [-0.444, -13.987, 10.129], [-0.16, -8.992, 10.129], [-4.158, -5.99, 10.129], [2.492, -10.984, 10.129], [2.776, -5.99, 10.129], [-4.278, -8.463, 10.637], [-3.994, -3.468, 10.637], [2.656, -8.462, 10.638], [0.243, -1.526, 10.637], [-0.325, -11.513, 10.637], [-0.042, -6.52, 10.638], [-2.301, -9.986, 11.11], [-2.016, -4.991, 11.112], [4.63, -9.993, 11.11], [-0.564, -10.02, 11.583], [-0.279, -5.026, 11.582], [0.003, -0.03, 11.58], [-4.038, -9.957, 11.582], [-3.756, -4.964, 11.58], [2.894, -9.955, 11.583], [1.45, -4.996, 12.032], [-5.485, -4.994, 12.032], [1.165, -9.987, 12.032], [-0.861, -8.527, 12.508], [-0.574, -3.534, 12.51], [-1.154, -13.513, 12.491], [-3.453, -6.461, 12.495], [3.187, -11.446, 12.513], [3.482, -6.458, 12.501], [-0.635, -5.965, 13.109], [-0.352, -0.966, 13.105], [-0.922, -10.96, 13.109], [-3.683, -9.018, 13.107], [-3.402, -4.028, 13.106], [3.252, -9.015, 13.11], [-5.625, -7.494, 13.285], [1.019, -12.48, 13.28], [1.309, -7.495, 13.286], [-3.903, -7.427, 13.899], [2.742, -12.433, 13.904], [3.031, -7.424, 13.905], [-0.414, -7.552, 13.907], [-0.132, -2.549, 13.904], [-0.701, -12.554, 13.899], [-2.161, -7.494, 14.379], [-1.877, -2.495, 14.372], [-2.441, -12.485, 14.385], [-4.362, -6.518, 15.196], [2.263, -11.61, 15.253], [2.566, -6.517, 15.204], [0.339, -3.386, 15.246], [-0.242, -13.492, 15.175], [0.056, -8.417, 15.231], [1.478, -7.61, 18.249], [-2.518, -11.68, 18.196], [0.682, -10.779, 18.221], [-3.323, -14.867, 18.16], [-0.121, -13.951, 18.217], [3.07, -13.044, 18.237], [-0.944, -17.156, 18.213], [2.236, -16.226, 18.244], [5.451, -15.329, 18.166], [1.439, -19.416, 18.19], [-1.729, -8.502, 18.227], [-4.438, -11.166, 20.888], [-1.25, -10.277, 20.879], [1.955, -9.352, 20.872], [-2.078, -13.454, 20.862], [1.137, -12.542, 20.903], [4.346, -11.62, 20.88], [0.318, -15.72, 20.889], [3.542, -14.807, 20.882], [-0.486, -18.911, 20.865], [2.707, -17.985, 20.879], [-0.443, -7.089, 20.885], [-6.316, -10.857, 23.459], [-3.113, -9.949, 23.459], [0.09, -9.041, 23.459], [-3.924, -13.127, 23.459], [-0.72, -12.219, 23.459], [2.483, -11.311, 23.459], [-1.531, -15.397, 23.459], [1.672, -14.489, 23.459], [4.875, -13.581, 23.459], [0.861, -17.668, 23.459], [4.064, -16.759, 23.459], [1.61, -7.723, 26.158], [-2.404, -11.809, 26.158], [0.799, -10.901, 26.158], [-3.216, -14.988, 26.158], [-0.012, -14.08, 26.158], [3.191, -13.172, 26.158], [-0.823, -17.258, 26.158], [2.38, -16.35, 26.158], [5.584, -15.442, 26.158], [-4.797, -9.539, 26.158], [-1.594, -8.631, 26.158]]}, "run_times": ["search of a film's placings with PET-MAD (140 atoms): 70 s on 16 vCPUs (AMD EPYC).", "r²SCAN+rVV10 relaxation of a slab, 5 runs (44 to 140 atoms): 40 to 515 s each on 16 vCPUs (AMD EPYC, Intel Xeon).", "r²SCAN+rVV10 levels of a slab (140 atoms): 130 s on 16 vCPUs (Intel Xeon)."]}